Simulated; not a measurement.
{"formula": "Sr2Mn3Sb2O2", "space_group": "I4/mmm", "property": "surface energy and work function", "of": {"face": "(1 1 4)", "termination": "half a plane of Mn, with SrSb at 0.85 Å beneath it as cut"}, "method": {"name": "r²SCAN on a slab", "program": "dft", "known_error": "In our r²SCAN tests on four faces of Fe and Ni, work functions were 0.25 to 1.0 eV too low, and Fe's mean surface energy matched measurement; other magnets' are untested."}, "notes": ["The slab was started in the crystal's magnetic order, and no other was tried at the face.", "The surface stress is rough: in our test on one face of a metal, it went from 0.8 to 1.9 N/m with the mesh and the thickness.", "The moments are sizes, for each element's outermost atoms, however deep those lie. Each is within a sphere whose radius is about 0.4 of its atom's shortest bond, so a change in that bond at the face changes the value by that alone.", "The cut leaves half of one plane on each side, and a face that ends in a whole plane can have very different values.", "The slab is bare and stoichiometric. A learned potential (PET-OMat) chose its cut and starting positions, from which r²SCAN relaxed it. A reconstruction may have been missed, and no other thickness was tried.", "The values leave out spin–orbit coupling.", "The remaining notes are on the crystal's structure and ground state.", "r²SCAN can give a metal moments that are too large, or that the real one lacks, and can choose the wrong order.", "r²SCAN's large moments on Mn made several metals' volumes over 5% too large in our tests."], "caution": "The crystal's structure or ground state is in some doubt; see the notes after the results.", "values": {"surface_energy_J_per_m2": 0.8, "work_function_eV": 3.34, "tensile_surface_stress_averaged_over_directions_N_per_m": 0.5, "outer_atoms_move_out_from_slab_middle_A": {"Mn": -0.36}, "moment_within_spheres_of_topmost_atoms_μB": {"Mn": 3.84}, "their_moment_within_spheres_in_the_crystal_μB": {"Mn": 3.97}}, "structure": {"cell": {"a": 4.228, "c": 20.055}, "sites": [["Sr", "4e", 0, 0, 0.4199], ["Mn", "2a", 0, 0, 0], ["Mn", "4d", 0, 0.5, 0.25], ["Sb", "4e", 0, 0, 0.1648], ["O", "4c", 0, 0.5, 0]], "relaxed_in": "r²SCAN", "starting_structure": "a calculated one from the Materials Project", "slab": {"atoms": 90, "thickness_A": 12.8, "surface_cell": {"a": 5.98, "b": 23.35, "gamma": 90.2}}}, "ground_state": {"method": "r²SCAN", "program": "dft", "energy_above_hull_meV_per_atom": 0, "magnetic_order": "antiferromagnetic"}, "notes_on_the_results": {"notes": ["The cut breaks 7.2 Mn–Sb (2.72 to 3.30 Å), 5.7 Sr–O (2.65 to 2.66 Å), 5.7 Sr–Sb (3.44 Å), 2.9 Mn–Mn (2.99 Å) and 2.9 Mn–O (2.11 to 2.12 Å) bonds per nm², for the two new faces together.", "The remaining notes are on the crystal's structure and ground state.", "In its magnetic order, a distortion strains the crystal by up to 0.3% and shifts atoms by up to 0.01 Å, which is averaged out in the structure that is given."]}, "run_times": {"this_property": ["The learned potential PET-OMat, first guess at the structure, which DFT may not use (18 atoms): 11 s on 4 vCPUs (AMD EPYC).", "The learned potential PET-OMat, screening and relaxations of candidate slabs, 5 runs: from 12 s (at most 96 atoms) to 2.4 min (at most 96 atoms, 1 face) on 16 vCPUs (AMD EPYC), summing to 6.6 min.", "r²SCAN relaxation in a fixed cell, 2 runs (spin-polarised, cell with vacuum, 6 steps): 91 s (18 atoms, 81 k-points) and 3.0 min (36 atoms, 45 k-points) on 16 vCPUs (AMD EPYC).", "r²SCAN relaxation in a fixed cell, 2 runs (14 k-points, spin-polarised, cell with vacuum): 10 min (90 atoms, 6 steps) and 15 min (108 atoms, 8 steps) on 32 vCPUs (AMD EPYC).", "r²SCAN single point, 6 runs (spin-polarised): from 43 s (18 atoms, 676 k-points) to 4.8 min (18 atoms, 780 k-points) on 16 vCPUs (AMD EPYC), summing to 15 min.", "r²SCAN single point, 2 runs (spin-polarised, cell with vacuum): 8.9 min (90 atoms, 30 k-points) and 15 min (108 atoms, 20 k-points) on 32 vCPUs.", "Together these used 33 vCPU-hours.", "These runs were for 4 cuts of its faces together."]}}